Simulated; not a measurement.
{"formula": "Cu(C14H14N4)2Br2·2H2O", "space_group": "P-1", "property": "a calculation that gave no result", "of": {"calculation": "magnetocrystalline anisotropy", "settings": {"functional": "r2SCAN", "self-consistent": false}}, "method": {"name": "magnetocrystalline anisotropy, for the crystal as relaxed in r²SCAN+rVV10", "program": "dft"}, "notes": ["The remaining notes are on the crystal's structure and ground state.", "Without a U, the gap in r²SCAN+rVV10 of a compound with moments on an open d shell can be several times too narrow.", "r²SCAN+rVV10 can choose the wrong magnetic order, or give one to a crystal that really has none."], "caution": "The crystal's structure or ground state is in some doubt; see the notes after the results.", "structure": {"cell": {"a": 8.487, "b": 8.713, "c": 10.769, "alpha": 74.49, "beta": 68.17, "gamma": 81.01}, "sites": [["N", "2i", 0.0856, 0.9722, 0.8041], ["N", "2i", 0.1112, 0.7879, 0.0569], ["N", "2i", 0.2682, 0.9024, 0.6182], ["N", "2i", 0.2901, 0.6034, 0.1218], ["H", "2i", 0.0537, 0.3689, 0.9508], ["H", "2i", 0.079, 0.874, 0.2951], ["H", "2i", 0.0906, 0.3761, 0.6442], ["H", "2i", 0.1536, 0.0373, 0.4723], ["H", "2i", 0.1752, 0.396, 0.1328], ["H", "2i", 0.1809, 0.5941, 0.7037], ["H", "2i", 0.2015, 0.345, 0.4037], ["H", "2i", 0.3045, 0.8135, 0.8107], ["H", "2i", 0.2948, 0.1306, 0.0185], ["H", "2i", 0.3227, 0.8503, 0.0932], ["H", "2i", 0.3636, 0.0635, 0.8894], ["H", "2i", 0.4472, 0.4086, 0.1703], ["H", "2i", 0.4716, 0.9023, 0.4361], ["H", "2i", 0.4638, 0.4021, 0.8791], ["H", "2i", 0.5075, 0.7426, 0.2853], ["H", "2i", 0.4992, 0.7734, 0.5855], ["Cu", "1a", 0, 0, 0], ["C", "2i", 0.0346, 0.0481, 0.6942], ["C", "2i", 0.0597, 0.6411, 0.0683], ["C", "2i", 0.1466, 1.0051, 0.5781], ["C", "2i", 0.1701, 0.5248, 0.1095], ["C", "2i", 0.1808, 0.4572, 0.565], ["C", "2i", 0.2266, 0.8847, 0.7542], ["C", "2i", 0.2327, 0.5796, 0.5986], ["C", "2i", 0.2502, 0.7611, 0.0898], ["C", "2i", 0.2438, 0.4391, 0.4304], ["C", "2i", 0.3504, 0.6834, 0.4981], ["C", "2i", 0.3617, 0.5423, 0.3292], ["C", "2i", 0.409, 0.8173, 0.5312], ["C", "2i", 0.4152, 0.6629, 0.3641], ["C", "2i", 0.4222, 0.5321, 0.1811], ["O", "2i", 0.2689, 0.13, 0.9372], ["Br", "2i", 0.3843, 0.1045, 0.1986]], "relaxed_in": "r²SCAN+rVV10", "starting_structure": "a measured one from the Crystallography Open Database"}, "ground_state": {"method": "r²SCAN+rVV10", "program": "dft", "energy_above_hull_meV_per_atom": 187, "magnetic_order": "ferromagnetic", "kind_of_order_is_decided_in_this_method": false}, "notes_on_the_results": {"notes": ["The anisotropy is not settled, since second variation couldn't be solved, and self-consistent runs alone aren't made for an order of so low a symmetry. The finest k-mesh has 18 points, with a smearing of 0.05 eV.", "The remaining notes are on the crystal's structure and ground state.", "The magnetic order is undecided, since the lowest states are too close to rank with confidence. The spins lie 8.5 Å or more apart and hardly couple, so they would be paramagnetic at all but the lowest temperatures."]}, "run_times": {"this_calculation": ["r²SCAN single point with force-theorem magnetic anisotropy, stopped by an error (73 atoms, 18 k-points, spin-polarised): 3.0 min on 16 vCPUs (AMD EPYC).", "r²SCAN single point (73 atoms, 18 k-points, spin-polarised): 55 s on 16 vCPUs (AMD EPYC).", "pymatgen, Ewald sums of magnetic dipoles: 1 s on 4 vCPUs (Intel Xeon).", "Together these used 62 vCPU-minutes."]}}